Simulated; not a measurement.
{"subject": "A step of wet etching: the Ge–O bond of Ge(OH)₃–OSi(OH)₃, attacked in water by H₃O⁺ (hydrolysis), with 3 further water molecules", "context": "The cluster is a free molecule that stands for one site of SiGe's oxide, with no lattice to hold it. The etchant is met in acid baths. Clusters and etchants are crossed systematically, so this needn't be a workable etch, and one step's rate isn't a film's etch rate.", "cluster_smiles": "O[Si](O)(O)[O:2][Ge:1]([OH])([OH])[OH]", "etchant_smiles": "[OH3+:3]", "numbered_atoms": "1 is the centre, 2 leaves it, and 3 or an atom like it attacks. Protons on N, O, S and halogens are free to move, so the names are of the starting forms.", "total_charge": 1, "method": {"search": "A learned potential (OrbMol-v2), with a correction for the solvent that we fitted to DFT, searched at random for the complexes, intermediates and saddles, with protons passing directly or by way of the other molecules. It kept only paths on which the named etchant breaks the named bond, though a water may bind the centre too, and which leave the cluster's other bonds whole. So an attack by another of the molecules, on another bond or on a capping group may be faster. Most of that search ran on a quicker network that we taught to copy the potential, which then refined the lowest. All structures are closed shells, so no path by way of radicals, or of the solid's own electrons and holes, was searched.", "structures_and_vibrations": "B3LYP-D4 in PySCF, in a C-PCM continuum of water with SMD's radii (but at least 2 Å for metals), then converged the lowest candidates, followed each saddle downhill to both its ends by relaxations in short steps, and gave the vibrations, by differences of its forces. Its basis is def2-SVP on H to F, and def2-TZVP on heavier atoms without the main groups' f functions, with diffuse functions on N, chalcogens and halogens. Every structure, vibration and energy here is from DFT or beyond. ", "energies": "Final energies are single points by PySCF, in the def2-TZVPD basis with density fitting, in SMD's continuum of water at 25 °C, with SMD18's radii for Br and I and at least 2 Å for each metal. Elements past Kr have def2's scalar-relativistic core potentials, and there is no other relativity, no spin–orbit coupling and no counterpoise correction. The second continuum is C-PCM, with 1.2 times the van der Waals radii (1.32 Å for H, and at least 2.4 Å for metals) and no surface tensions. The values in a vacuum are on the same structures. There most ions with two or more negative charges don't bind their last electrons, which only the basis holds in. CCSD(T) is a composite estimate of its basis limit in a vacuum, with ωB97M-V's solvation energy added: Hartree–Fock in quadruple zeta, MP2's correlation extrapolated from triple and quadruple zeta (both by PySCF), and Psi4's DLPNO-CCSD(T) less its local MP2 in triple zeta, with its normal cut-offs, but for a tight one on pairs and looser ones on triples. The bases are jun-cc-pV(n+d)Z for H, B to F and Al to Cl, cc-pwCVnZ for the d block, and aug-cc-pwCVnZ less its highest diffuse shell for the heavier p block, with core potentials from Cu on. The d block's outer cores and the heavier p block's d shells are correlated, and other cores are frozen. On 14 small reactions of ours, the local approximation was 0.014 eV (0.6% of their mean size) from canonical CCSD(T) on average, and at most 0.04 eV (3%), and bound every complex a little too weakly.", "charges_and_bond_orders": "Charges, Wiberg's bond orders (both in intrinsic atomic orbitals) and frontier levels are ωB97M-V's in SMD. Atoms are numbered by their lines in that point's own structure, and angles are in degrees.", "free_energies": "A free energy adds to each method's energy the zero-point and thermal terms of a rigid rotor and harmonic oscillator, with Grimme's free-rotor entropy for soft modes, at 1 mol/L. Each state is the lowest arrangement that was found for it, with no symmetry number or entropy of conformers, so values are for one bond. Changes of conformer and of hydrogen bonds, the moves of protons away from an intermediate's centre or within the reactants' and products' complexes, and a metal's uptake of water are all taken to be fast.", "barriers_and_rates": "The barrier is the largest rise in free energy along the path, from the separate reactants, their complex, or any intermediate that is reached before that rise's top. B3LYP-D4, with estimated thermal terms, judges which minima off the path are so reached. But where such a minimum seemed deep enough to raise the barrier, and its way in lay within about 30 kJ/mol of that top, ωB97M-V at 25 °C settles it for all methods. Every method's barrier is along the path that is lowest by ωB97M-V, which needn't be its own lowest. Rates are Eyring's, with no tunnelling or recrossing. The continuum is that of pure water at 25 °C at every temperature, which is a rough stand-in for a hot or concentrated bath, and its own entropy is counted in the energy. Bringing molecules together costs a gas's entropy here, so a barrier from the separate reactants probably grows too fast with temperature, by roughly 15 kJ/mol in 100 K, and these rates give no reliable activation energy."}, "known_errors": "These calculations missed their check against measurements, in every method. On 31 measured rates of molecules in water, ωB97M-V's barriers are 13 kJ/mol (17%) off on average, which is over a hundredfold in rate. It orders 49 of 53 clearly different pairs of molecules' rates rightly, but its differences are about as far off as the measured ones are large. Against 19 etch rates of Si, Ge and their compounds, each taken as one site's barrier, it's 27 kJ/mol (30%) off, and orders only 16 of 21 clear pairs rightly, so it doesn't predict selectivities. Its 22 activation energies are 30 kJ/mol (51%) too low on average. No molecule tested an oxidation, fluoride's attack on Si, or any bond of Si or Ge but Si–O, and nothing tested HfO₂, ZrO₂, a low-k film or any III–V compound but AlN. H₃O⁺ has to stay beside the bond, and one of its own few waters attacks, so its barrier is probably higher than in a bath. Water's own path also runs in such a bath, so a barrier above water's doesn't mean that this etchant slows the step. In our own tests, three new searches in place of the one, with an earlier and less thorough way of following them up, moved 102 barriers by 4 kJ/mol (6%) on average, 13 of them by over 10, and by at most 26. Converging and vibrating the structures again in a triple-zeta basis on every atom moved 21 smaller cases' barriers by 1.2 kJ/mol (1.4%) on average, and by at most 4. The forces leave out the grid's response. Adding it, on a finer grid, moved 34 structures' free energies by 0.3 kJ/mol on average (0.4% of a typical barrier), and by at most 3.", "separate_reactants": {"about": "The zero of every level is the cluster alone at 1 mol/L, and the etchant together with its waters at 1 mol/L, each in the continuum.", "cluster": {"centre": "Ge6", "centre's_charge": 1.81, "centre's_neighbours": [{"atoms": "Ge6–O5", "group": "O(Si), which leaves", "length_ang": 1.778, "bond_order": 0.7, "charge": -0.99, "hydrogen_bonds_accepted": 0}, {"atoms": "Ge6–O7", "group": "OH", "length_ang": 1.766, "bond_order": 0.79, "charge": -0.86, "hydrogen_bonds_accepted": 0, "angle_from_the_leaving_atom": 111}, {"atoms": "Ge6–O8", "group": "OH", "length_ang": 1.774, "bond_order": 0.78, "charge": -0.88, "hydrogen_bonds_accepted": 0, "angle_from_the_leaving_atom": 108}, {"atoms": "Ge6–O9", "group": "OH", "length_ang": 1.766, "bond_order": 0.79, "charge": -0.86, "hydrogen_bonds_accepted": 0, "angle_from_the_leaving_atom": 111}], "highest_filled_eV": -11.468, "lowest_empty_eV": 0.37}, "etchant_with_its_waters": {"molecules": "H₃O⁺ + 3 H₂O", "highest_filled_eV": -12.24, "imaginary_modes_counted_as_real_per_cm": ["30i"]}}, "mechanism": "associative: the centre takes a new group, and the bond breaks afterwards", "lowest_path_found": [{"point": "the reactants' complex", "molecules": "GeSiH₆O₇ + H₃O⁺ + 3 H₂O", "energy_without_thermal_terms_by_ωB97M-V_kJ_per_mol": -58.7, "centre": "Ge6", "centre's_charge": 1.81, "centre's_neighbours": [{"atoms": "Ge6–O5", "group": "O(Si), which leaves", "length_ang": 1.755, "bond_order": 0.75, "charge": -0.97, "hydrogen_bonds_accepted": 0}, {"atoms": "Ge6–O7", "group": "OH", "length_ang": 1.777, "bond_order": 0.76, "charge": -0.83, "hydrogen_bonds_accepted": 1, "angle_from_the_leaving_atom": 106}, {"atoms": "Ge6–O8", "group": "OH", "length_ang": 1.783, "bond_order": 0.74, "charge": -0.83, "hydrogen_bonds_accepted": 1, "angle_from_the_leaving_atom": 111}, {"atoms": "Ge6–O9", "group": "OH", "length_ang": 1.765, "bond_order": 0.81, "charge": -0.85, "hydrogen_bonds_accepted": 0, "angle_from_the_leaving_atom": 105}]}, {"point": "saddle 1", "what": "Between the two ends of its descents, Ge6–O11 forms.", "unstable_mode_per_cm": "79i", "that_mode_mostly_changes": ["Ge6–O11"], "free_energy_at_25_C_kJ_per_mol": {"ωB97M-V": 43.3, "r²SCAN-D4": 37.5, "LC-ωPBE-D3(BJ)": 49.2, "ωB97M-V in C-PCM": 45.9}, "energy_without_thermal_terms_by_ωB97M-V_kJ_per_mol": -37.1, "note": "By ωB97M-V, with the thermal terms, it lies under a neighbouring minimum, and so is no barrier from that side.", "centre": "Ge6", "centre's_charge": 1.78, "centre's_neighbours": [{"atoms": "Ge6–O5", "group": "O(Si), which leaves", "length_ang": 1.765, "bond_order": 0.71, "charge": -0.97, "hydrogen_bonds_accepted": 0}, {"atoms": "Ge6–O7", "group": "OH", "length_ang": 1.785, "bond_order": 0.74, "charge": -0.83, "hydrogen_bonds_accepted": 1, "angle_from_the_leaving_atom": 116}, {"atoms": "Ge6–O8", "group": "OH", "length_ang": 1.767, "bond_order": 0.81, "charge": -0.85, "hydrogen_bonds_accepted": 0, "angle_from_the_leaving_atom": 116}, {"atoms": "Ge6–O9", "group": "OH", "length_ang": 1.817, "bond_order": 0.67, "charge": -0.82, "hydrogen_bonds_accepted": 1, "angle_from_the_leaving_atom": 98}, {"atoms": "Ge6–O11", "group": "OH₂", "length_ang": 2.457, "bond_order": 0.18, "charge": -0.74, "hydrogen_bonds_accepted": 0, "angle_from_the_leaving_atom": 82}]}, {"point": "intermediate 1", "what": "an adduct", "molecules": "GeSiH₈O₈ + H₃O⁺ + 2 H₂O", "free_energy_at_25_C_kJ_per_mol": {"ωB97M-V": 46.2, "PBE0-D3(BJ)": 44.0, "r²SCAN-D4": 34.6, "LC-ωPBE-D3(BJ)": 51.7, "ωB97M-V in C-PCM": 49.5}, "energy_without_thermal_terms_by_ωB97M-V_kJ_per_mol": -44.8, "centre": "Ge6", "centre's_charge": 1.76, "centre's_neighbours": [{"atoms": "Ge6–O5", "group": "O(Si), which leaves", "length_ang": 1.783, "bond_order": 0.68, "charge": -0.98, "hydrogen_bonds_accepted": 0}, {"atoms": "Ge6–O7", "group": "OH", "length_ang": 1.799, "bond_order": 0.72, "charge": -0.83, "hydrogen_bonds_accepted": 1, "angle_from_the_leaving_atom": 118}, {"atoms": "Ge6–O8", "group": "OH", "length_ang": 1.782, "bond_order": 0.78, "charge": -0.86, "hydrogen_bonds_accepted": 0, "angle_from_the_leaving_atom": 116}, {"atoms": "Ge6–O9", "group": "OH₂", "length_ang": 2.073, "bond_order": 0.36, "charge": -0.69, "hydrogen_bonds_accepted": 0, "angle_from_the_leaving_atom": 89}, {"atoms": "Ge6–O12", "group": "OH", "length_ang": 1.876, "bond_order": 0.58, "charge": -0.81, "hydrogen_bonds_accepted": 1, "angle_from_the_leaving_atom": 92}]}, {"point": "saddle 2", "what": "Between the two ends of its descents, H20 moves from O12 to O5.", "unstable_mode_per_cm": "262i", "that_mode_mostly_changes": ["O12–H20", "O5–H20"], "free_energy_at_25_C_kJ_per_mol": {"ωB97M-V": 60.7, "PBE0-D3(BJ)": 61.5, "r²SCAN-D4": 53.2, "LC-ωPBE-D3(BJ)": 66.8, "ωB97M-V in C-PCM": 67.7}, "energy_without_thermal_terms_by_ωB97M-V_kJ_per_mol": -14.4, "note": "By ωB97M-V, with the thermal terms, it lies under a neighbouring minimum, and so is no barrier from that side.", "centre": "Ge6", "centre's_charge": 1.77, "centre's_neighbours": [{"atoms": "Ge6–O5", "group": "OH(Si), which leaves", "length_ang": 1.916, "bond_order": 0.49, "charge": -0.87, "hydrogen_bonds_accepted": 0}, {"atoms": "Ge6–O7", "group": "OH₂", "length_ang": 2.106, "bond_order": 0.34, "charge": -0.67, "hydrogen_bonds_accepted": 0, "angle_from_the_leaving_atom": 178}, {"atoms": "Ge6–O8", "group": "OH", "length_ang": 1.772, "bond_order": 0.79, "charge": -0.85, "hydrogen_bonds_accepted": 0, "angle_from_the_leaving_atom": 97}, {"atoms": "Ge6–O9", "group": "OH", "length_ang": 1.782, "bond_order": 0.75, "charge": -0.83, "hydrogen_bonds_accepted": 1, "angle_from_the_leaving_atom": 91}, {"atoms": "Ge6–O11", "group": "OH", "length_ang": 1.783, "bond_order": 0.75, "charge": -0.83, "hydrogen_bonds_accepted": 1, "angle_from_the_leaving_atom": 91}], "other_changing_bonds": [{"atoms": "O5–H20", "length_ang": 1.145, "bond_order": 0.47}, {"atoms": "O12–H20", "length_ang": 1.282, "bond_order": 0.35}]}, {"point": "intermediate 2", "what": "an adduct", "molecules": "GeSiH₉O₈⁺ + 3 H₂O", "free_energy_at_25_C_kJ_per_mol": {"ωB97M-V": 63.6, "PBE0-D3(BJ)": 62.9, "r²SCAN-D4": 56.8, "LC-ωPBE-D3(BJ)": 71.2, "ωB97M-V in C-PCM": 68.7}, "energy_without_thermal_terms_by_ωB97M-V_kJ_per_mol": -20.6, "centre": "Ge6", "centre's_charge": 1.77, "centre's_neighbours": [{"atoms": "Ge6–O5", "group": "OH(Si), which leaves", "length_ang": 2.158, "bond_order": 0.29, "charge": -0.82, "hydrogen_bonds_accepted": 0}, {"atoms": "Ge6–O7", "group": "OH", "length_ang": 1.764, "bond_order": 0.82, "charge": -0.84, "hydrogen_bonds_accepted": 0, "angle_from_the_leaving_atom": 88}, {"atoms": "Ge6–O8", "group": "OH", "length_ang": 1.783, "bond_order": 0.75, "charge": -0.82, "hydrogen_bonds_accepted": 1, "angle_from_the_leaving_atom": 84}, {"atoms": "Ge6–O9", "group": "OH", "length_ang": 1.77, "bond_order": 0.77, "charge": -0.84, "hydrogen_bonds_accepted": 1, "angle_from_the_leaving_atom": 88}, {"atoms": "Ge6–O10", "group": "OH₂", "length_ang": 1.945, "bond_order": 0.47, "charge": -0.69, "hydrogen_bonds_accepted": 0, "angle_from_the_leaving_atom": 174}]}, {"point": "saddle 3", "what": "Between the two ends of its descents, Ge6–O5 breaks and H21 moves from O10 to O13.", "unstable_mode_per_cm": "172i", "that_mode_mostly_changes": ["O13–H21", "O10–H21"], "free_energy_at_25_C_kJ_per_mol": {"ωB97M-V": 63.2, "PBE0-D3(BJ)": 60.6, "r²SCAN-D4": 54.4, "LC-ωPBE-D3(BJ)": 70.1, "ωB97M-V in C-PCM": 72.7}, "energy_without_thermal_terms_by_ωB97M-V_kJ_per_mol": -15.7, "note": "By ωB97M-V, with the thermal terms, it lies under a neighbouring minimum, and so is no barrier from that side.", "centre": "Ge6", "centre's_charge": 1.78, "centre's_neighbours": [{"atoms": "Ge6–O5", "group": "OH(Si), which leaves", "length_ang": 2.428, "bond_order": 0.17, "charge": -0.85, "hydrogen_bonds_accepted": 0}, {"atoms": "Ge6–O7", "group": "OH", "length_ang": 1.758, "bond_order": 0.83, "charge": -0.84, "hydrogen_bonds_accepted": 0, "angle_from_the_leaving_atom": 82}, {"atoms": "Ge6–O8", "group": "OH", "length_ang": 1.783, "bond_order": 0.75, "charge": -0.82, "hydrogen_bonds_accepted": 1, "angle_from_the_leaving_atom": 79}, {"atoms": "Ge6–O9", "group": "OH", "length_ang": 1.761, "bond_order": 0.79, "charge": -0.84, "hydrogen_bonds_accepted": 1, "angle_from_the_leaving_atom": 85}, {"atoms": "Ge6–O10", "group": "OH₂", "length_ang": 1.888, "bond_order": 0.54, "charge": -0.7, "hydrogen_bonds_accepted": 0, "angle_from_the_leaving_atom": 177}], "other_changing_bonds": [{"atoms": "O10–H21", "length_ang": 1.129, "bond_order": 0.5}, {"atoms": "O13–H21", "length_ang": 1.308, "bond_order": 0.33}]}, {"point": "the products' complex", "molecules": "SiH₄O₄ + GeH₄O₄ + H₃O⁺ + 2 H₂O", "energy_without_thermal_terms_by_ωB97M-V_kJ_per_mol": -44.8, "centre": "Ge6", "centre's_charge": 1.8, "centre's_neighbours": [{"atoms": "Ge6–O5", "group": "OH(Si), which leaves", "length_ang": 3.658, "bond_order": 0, "charge": -0.9, "hydrogen_bonds_accepted": 1}, {"atoms": "Ge6–O7", "group": "OH", "length_ang": 1.777, "bond_order": 0.76, "charge": -0.84, "hydrogen_bonds_accepted": 1}, {"atoms": "Ge6–O8", "group": "OH", "length_ang": 1.791, "bond_order": 0.71, "charge": -0.82, "hydrogen_bonds_accepted": 1}, {"atoms": "Ge6–O9", "group": "OH", "length_ang": 1.764, "bond_order": 0.81, "charge": -0.88, "hydrogen_bonds_accepted": 0}, {"atoms": "Ge6–O11", "group": "OH", "length_ang": 1.769, "bond_order": 0.8, "charge": -0.86, "hydrogen_bonds_accepted": 0}]}], "barrier": {"range_over_the_methods_kJ_per_mol": 15.9, "that_range_as_percent_of_ωB97M-V's_barrier": 25, "by_ωB97M-V_it_runs": "from the separate reactants to intermediate 2", "its_parts_by_ωB97M-V_kJ_per_mol": {"the_continuum": 36.2, "zero_point_energy": 18.5, "thermal_enthalpy": -7.8, "minus_T_times_entropy": 73.4}, "the_same_rise_by_the_structures'_B3LYP-D4_kJ_per_mol": 59.6}, "rates": [{"celsius": 25, "barrier_by_ωB97M-V_kJ_per_mol": 63.6, "log10_of_the_rate_per_second_with_1_mol_per_L_of_etchant": {"ωB97M-V": 1.7, "PBE0-D3(BJ)": 1.8, "r²SCAN-D4": 2.8, "LC-ωPBE-D3(BJ)": 0.3, "ωB97M-V in C-PCM": 0.1}, "log10_of_the_dilute_rate_constant_from_the_separate_reactants_by_ωB97M-V_L_per_mol_s": 1.7}, {"celsius": 80, "barrier_by_ωB97M-V_kJ_per_mol": 76.6, "log10_of_the_rate_per_second_with_1_mol_per_L_of_etchant": {"ωB97M-V": 1.5, "PBE0-D3(BJ)": 1.7, "r²SCAN-D4": 2.6, "LC-ωPBE-D3(BJ)": 0.4, "ωB97M-V in C-PCM": 0.1}}, {"celsius": 160, "barrier_by_ωB97M-V_kJ_per_mol": 96.1, "log10_of_the_rate_per_second_with_1_mol_per_L_of_etchant": {"ωB97M-V": 1.4, "PBE0-D3(BJ)": 1.6, "r²SCAN-D4": 2.3, "LC-ωPBE-D3(BJ)": 0.5, "ωB97M-V in C-PCM": 0.2}}], "net_reaction": {"about": "That bond's reaction with the neutral reagent, between separate molecules in the continuum with no explicit water, each at 1 mol/L but for water, which is pure. Against eight measured equilibria, ωB97M-V's net reactions are 28 kJ/mol (109%) too favourable for the four in which HF replaces a borate's OH, and 6 (47%) off on average for the rest.", "smiles": "O + O[Si](O)(O)[O][Ge]([OH])([OH])[OH] >> O[Si](O)(O)O + [OH][Ge]([OH])([OH])[OH]", "free_energy_at_25_C_kJ_per_mol": {"ωB97M-V": -4.6, "PBE0-D3(BJ)": -4.3, "r²SCAN-D4": -5.4, "LC-ωPBE-D3(BJ)": -3.3, "CCSD(T)": -4.2, "ωB97M-V in C-PCM": 0.0}, "energy_without_thermal_terms_by_ωB97M-V_kJ_per_mol": 15.2}, "other_saddles_or_held_points": {"about": "These are the structures' own B3LYP-D4 energies, with no thermal terms, above the reactants' complex. None is on the paths above.", "list": [{"between": ["the products' complex", "an adduct"], "is_a_saddle": true, "energy_kJ_per_mol": 54.7, "changing_bonds_ang": ["O–Ge 2.42"]}, {"between": ["intermediate 1", "an adduct"], "is_a_saddle": true, "energy_kJ_per_mol": 67.8, "changing_bonds_ang": ["O–H 1.25", "O–H 1.17"]}, {"between": ["an adduct", "an adduct"], "is_a_saddle": true, "energy_kJ_per_mol": 71.6, "changing_bonds_ang": ["O–H 1.19", "O–H 1.23"]}, {"between": ["the products' complex", "an adduct"], "is_a_saddle": true, "energy_kJ_per_mol": 71.8, "changing_bonds_ang": ["O–Ge 2.05", "O–H 1.21", "O–H 1.21"]}]}, "starts_in_the_search": 9451, "series": ["Ge(OH)₃ bound to a bridge or a halogen, in which what changes is the group that leaves", "M(OH)₃–OSi(OH)₃, in which what changes is the element M", "Ge(OH)₃–OSi(OH)₃ with each etchant"], "structures_ang": {"the separate cluster": ["O -1.145 -2.128 1.413", "Si -1.057 -1.070 0.176", "O -1.790 -1.889 -1.027", "O -1.764 0.378 0.505", "O 0.479 -0.674 -0.190", "Ge 1.446 0.813 -0.302", "O 2.186 0.956 -1.899", "O 0.400 2.188 0.100", "O 2.875 0.705 0.730", "H -0.761 -1.883 2.269", "H -1.854 -1.479 -1.903", "H -2.700 0.430 0.749", "H 1.532 1.091 -2.604", "H -0.502 1.864 0.307", "H 2.654 0.698 1.676"], "the reactants' complex": ["O -0.601 -1.071 2.285", "Si -0.780 -1.716 0.802", "O 0.683 -1.986 0.120", "O -1.506 -3.170 0.947", "O -1.677 -0.744 -0.163", "Ge -1.566 0.772 -1.041", "O -2.054 2.031 0.114", "O 0.117 1.113 -1.520", "O -2.657 0.577 -2.414", "O 2.806 -0.555 1.074", "O 1.640 1.630 0.561", "O -0.330 1.671 2.240", "O 1.085 -1.245 -2.462", "H -0.485 -0.094 2.364", "H 0.806 -1.814 -0.848", "H -2.350 -3.230 1.420", "H -2.096 2.922 -0.272", "H 0.523 0.327 -1.974", "H -2.633 1.332 -3.026", "H 2.116 -1.190 0.759", "H 3.592 -0.727 0.532", "H 2.173 0.756 0.758", "H 0.939 1.715 1.295", "H 1.110 1.466 -0.285", "H -1.054 1.960 1.636", "H -0.360 2.248 3.020", "H 0.552 -1.666 -3.156", "H 2.005 -1.311 -2.766"], "saddle 1": ["O -1.169 -2.084 -1.353", "Si 0.351 -1.695 -0.825", "O 1.311 -3.012 -0.712", "O 0.926 -0.575 -1.850", "O 0.174 -1.174 0.696", "Ge -0.315 0.219 1.662", "O -0.422 1.770 0.785", "O 0.123 0.154 3.373", "O -2.086 -0.165 1.798", "O -3.101 -0.464 -0.541", "O 2.088 0.712 1.524", "O 3.194 0.630 -1.002", "O -2.145 1.728 -1.367", "H -1.287 -2.467 -2.237", "H 1.661 -3.410 -1.524", "H 1.786 -0.137 -1.630", "H 0.457 2.144 0.605", "H 1.079 0.259 3.506", "H -2.569 0.429 2.394", "H -2.800 0.446 -0.950", "H -2.465 -1.146 -0.919", "H -2.824 -0.378 0.443", "H 2.508 0.702 0.630", "H 2.372 1.546 1.931", "H 4.015 0.118 -1.079", "H 3.395 1.496 -1.393", "H -1.507 1.867 -0.624", "H -2.750 2.486 -1.343"], "intermediate 1": ["O -2.261 1.607 -0.370", "Si -0.734 1.462 -0.991", "O -0.526 2.319 -2.357", "O 0.380 2.085 0.034", "O -0.547 -0.128 -1.207", "Ge 0.137 -1.611 -0.492", "O 1.049 -1.466 1.052", "O 0.180 -3.052 -1.540", "O 1.944 -1.201 -1.420", "O 2.895 1.144 -0.791", "O -2.355 -0.110 1.706", "O -1.468 -2.016 0.392", "O 0.026 0.691 2.389", "H -2.636 2.493 -0.243", "H -1.042 2.101 -3.148", "H 0.335 1.752 0.963", "H 2.007 -1.383 0.921", "H -0.638 -3.565 -1.440", "H 1.912 -1.273 -2.389", "H 3.524 1.086 -0.055", "H 2.104 1.600 -0.425", "H 2.350 -0.296 -1.201", "H -2.026 -0.986 1.173", "H -1.514 0.229 2.159", "H -1.411 -2.826 0.923", "H -2.545 0.566 0.996", "H 0.348 0.893 3.281", "H 0.510 -0.115 2.078"], "saddle 2": ["O 2.029 0.181 2.128", "Si 1.311 0.939 0.887", "O 0.463 2.206 1.437", "O 2.415 1.376 -0.222", "O 0.241 -0.131 0.141", "Ge 0.024 -0.658 -1.688", "O -0.161 -1.292 -3.688", "O -0.833 -2.174 -1.364", "O 1.790 -0.650 -1.930", "O -1.383 2.952 -0.354", "O -0.899 0.824 -2.052", "O -1.313 -1.186 1.676", "O 0.256 -1.052 3.848", "H 1.463 -0.232 2.824", "H -0.240 2.564 0.825", "H 2.527 0.741 -0.963", "H -1.035 -1.648 -3.929", "H -0.999 -2.330 -0.420", "H 2.068 -0.864 -2.835", "H -0.520 -0.601 0.856", "H -1.304 2.207 -0.995", "H -2.285 2.890 -0.004", "H 0.075 -0.649 -4.382", "H -1.199 0.882 -2.974", "H -0.859 -1.199 2.565", "H -2.133 -0.676 1.784", "H 0.555 -1.895 4.228", "H -0.054 -0.525 4.603"], "intermediate 2": ["O 1.555 1.740 1.969", "Si 1.305 2.452 0.533", "O -0.164 3.076 0.283", "O 2.341 3.680 0.303", "O 1.576 1.220 -0.600", "Ge 1.008 -0.861 -0.554", "O 2.676 -1.271 -0.951", "O -0.181 -0.355 -1.782", "O 0.619 -0.644 1.159", "O 0.485 -2.729 -0.701", "O -2.068 -0.688 1.358", "O -2.011 1.292 -0.521", "O -1.835 -3.111 0.163", "H -2.481 -3.227 -0.552", "H -0.902 2.472 -0.001", "H 3.274 3.565 0.542", "H 3.256 -0.491 -0.929", "H -0.575 -1.115 -2.243", "H -0.363 -0.695 1.331", "H 1.096 -3.356 -0.275", "H -0.491 -2.934 -0.353", "H 1.256 0.799 1.976", "H -2.543 -0.503 2.182", "H -2.237 0.075 0.752", "H -2.766 1.614 -1.037", "H -1.472 0.737 -1.131", "H 1.704 1.507 -1.523", "H -2.062 -2.251 0.601"], "saddle 3": ["O 2.240 3.865 0.005", "Si 1.358 2.527 0.293", "O 2.041 1.651 1.483", "O -0.133 3.090 0.592", "O 1.320 1.482 -1.010", "Ge 0.745 -0.876 -0.962", "O 2.211 -1.013 -1.922", "O -0.730 -0.169 -1.672", "O 0.956 -0.731 0.781", "O 0.290 -2.707 -1.019", "O -1.501 -0.927 1.845", "O -2.083 1.233 0.289", "O -1.557 -3.243 0.474", "H -1.632 -2.434 1.053", "H 1.780 0.700 1.448", "H -0.896 2.459 0.519", "H 2.631 -0.145 -2.047", "H -1.293 -0.855 -2.072", "H 0.090 -0.819 1.270", "H 0.151 -3.084 -1.907", "H -0.563 -3.006 -0.344", "H 3.204 3.789 -0.060", "H -1.877 -0.124 1.403", "H -1.677 -0.836 2.794", "H -1.739 0.779 -0.516", "H -2.974 1.544 0.066", "H 0.977 1.832 -1.849", "H -1.341 -3.983 1.065"], "the products' complex": ["O -0.763 0.759 -2.398", "Si 0.040 1.879 -1.489", "O -0.083 3.382 -2.112", "O 1.642 1.617 -1.429", "O -0.689 1.705 -0.036", "Ge -1.584 -1.833 0.222", "O -0.477 -1.711 -1.164", "O -0.494 -2.305 1.562", "O -2.447 -0.321 0.505", "O 2.105 -0.973 -0.642", "O -2.739 -3.167 0.105", "O 1.595 -0.802 1.856", "O 0.802 1.664 2.226", "H -0.642 0.763 -3.360", "H -0.954 3.804 -2.167", "H 1.935 0.707 -1.183", "H -0.677 -0.919 -1.721", "H 0.762 -1.384 1.859", "H -1.865 0.460 0.321", "H 2.828 -1.536 -0.961", "H 1.256 -1.411 -0.903", "H -0.964 -2.603 2.360", "H 0.289 1.799 3.041", "H -3.490 -2.967 -0.478", "H 1.306 0.152 2.038", "H 1.921 -0.846 0.883", "H -0.148 1.784 0.790", "H 1.535 2.302 2.273"]}, "run_times": ["search by a learned potential (OrbMol-v2) plus a model of solvation (28 atoms): 764 s on 32 vCPUs (AMD EPYC).", "convergence of saddles, with the descents to their ends, by B3LYP-D4 in C-PCM water, in PySCF, 7 runs (28 atoms): 577 to 1,815 s each on 16 vCPUs (AMD EPYC, Intel Xeon).", "relaxation of the lowest candidates by B3LYP-D4 in C-PCM water, in PySCF, 4 runs (28 atoms): 410 to 539 s each on 16 vCPUs (AMD EPYC, Intel Xeon).", "vibrations by B3LYP-D4 in C-PCM water, in PySCF, 7 runs (28 atoms): 611 to 846 s each on 32 vCPUs (AMD EPYC, Intel Xeon).", "search by a learned potential (OrbMol-v2) plus a model of solvation, 2 runs (13 to 15 atoms): 124 to 310 s each on 16 vCPUs (AMD EPYC).", "relaxation of the lowest candidates by B3LYP-D4 in C-PCM water, in PySCF (15 atoms): 271 s on 8 vCPUs (AMD EPYC).", "vibrations by B3LYP-D4 in C-PCM water, in PySCF (15 atoms): 193 s on 16 vCPUs (AMD EPYC).", "relaxation of the lowest candidates by B3LYP-D4 in C-PCM water, in PySCF, 4 runs (3 to 13 atoms): 17 to 107 s each on 4 vCPUs (AMD EPYC, Intel Xeon).", "vibrations by B3LYP-D4 in C-PCM water, in PySCF, 4 runs (3 to 13 atoms): 7 to 149 s each on 4 vCPUs (AMD EPYC, Intel Xeon).", "search by a learned potential (OrbMol-v2) plus a model of solvation, 3 runs (3 to 9 atoms): 10 to 208 s each on 4 vCPUs (AMD EPYC, Intel Xeon).", "def2-TZVPD single points in PySCF, in four functionals in SMD water, and in ωB97M-V also in C-PCM and a vacuum, 7 runs (28 atoms): 665 to 960 s each on 8 vCPUs (AMD EPYC).", "def2-TZVPD single points in PySCF, in four functionals in SMD water, and in ωB97M-V also in C-PCM and a vacuum, 5 runs (3 to 15 atoms): 18 to 352 s each on 4 vCPUs (AMD EPYC, Intel Xeon)."]}